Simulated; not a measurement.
{"title": "HCl splitting its H–Cl bond, from starts over Si and NH, on bare β-Si₃N₄(0001) (after 1 HCl)", "sort": "an anion's further protonation", "process": "chemical etching, by neutral molecules or atoms in a vacuum, with no ions, light or solvent", "equation": "*NH + HCl(g) → Cl (on 1 Si) + *NH–H", "notation": "A star marks an atom that is bound to the rest of the solid, a dot a dangling bond, and (g) one molecule or atom in the gas. A cation is written with every halogen that touches it, shared ones included, and without its other anions, so that isn't its valence.", "surface": "bare β-Si₃N₄(0001). The surface had already been through *Si + *N + HCl(g) → *Si–Cl + *N–H. Each earlier step gave the lowest such product that a search found, whatever its barrier.", "molecules": ["HCl, hydrogen chloride"], "series": [{"series": "A molecule parts over two of the surface's atoms (the etchant: HCl; the proton's relay: none; the earlier steps: 1 × HCl on one anion; the atoms to which its halves are drawn: a cation and NH)", "what_changes": "the surface and its site", "here": "bare β-Si₃N₄(0001); Si and NH"}, {"series": "A molecule parts over two of the surface's atoms (the etchant: HX; the proton's relay: none; the surface: bare β-Si₃N₄(0001); the earlier steps: 1 × HX on one N; the atoms to which its halves are drawn: Si and NH)", "what_changes": "the halogen X", "here": "Cl"}], "method": {"slab": "The slab was cut from the bulk crystal, with five atomic planes. Its lowest layers are held at the bulk's places, and their cut bonds are capped with H. Its top was annealed with the learned potential PET-MAD-S 1.6, and r²SCAN+rVV10 then chose among several forms. For this record DFT relaxed all but the 60 held atoms of the slab's 125 (Si₄₅N₆₀H₁₉Cl), in a periodic cell of 13.16 by 13.16 Å at 120° (1.50 nm²) that is 25 Å high. The cell's sides and the held atoms' places were set beforehand, with our DFT code, another plane-wave PAW code.", "dft": "Plane-wave PAW DFT in VASP 6.6.1, with a cutoff of 500 eV, the Γ point alone, Gaussian smearing of 0.01 eV and a dipole correction. Each gas is one molecule in a box, at the same cutoff. The PAW datasets are VASP's Cl_h, H_GW, N_GW_new and Si, whose projectors are applied in real space on slabs. Structures were converged on r²SCAN+rVV10's own forces, to 0.03 eV/Å unless a doubt says otherwise, by our optimiser, in which a learned potential only chooses the next point. Each energy is then a single point from a fresh start, with its total moment held at a whole number. Where a closed shell on a slab had orbitals that polarise easily, or a narrow gap, a start with opposed moments was tried too, and a triplet if that won, if the gap was narrow or, in r²SCAN+rVV10, if one atom had filled and empty levels close together. A molecule with a small gap was tried at other total moments. Other methods began from r²SCAN+rVV10's moments, and on a slab kept an open shell's total. The lowest state is given, and that search can miss a lower one. The values in HSE06-D3(BJ), rev-vdW-DF2 and RPBE are such single points on r²SCAN+rVV10's structures, and not those methods' own minima or saddles. RPBE has no dispersion term, so can put a state that dispersion binds, as it does a large adsorbed molecule, far too high. Short launches in RPBE start each run, seed its spins, and print the charges of r²SCAN+rVV10's orbitals, which they then hold still. Their energies and forces, of which VASP can warn, aren't used. HSE06's exact exchange is on VASP's coarser grid (PRECFOCK = Fast), which by an estimate puts about 1% of such cases off by 0.02 to 0.05 eV, or over 10% of a small value.", "search": "Paths were searched with the potential PET-MAD (PET-MAD-S 1.6, learned from r²SCAN without spin), with D3(BJ) added. From 4 choices of reacting atoms it relaxed 96 poses with the bonds half made, tried to climb from 7 of them to saddles, and drove the bonds from 10 other starts, and found 10 paths, repeats included. The choices were of these sorts: over two bonded atoms; over two atoms that aren't bonded. 5 of the lowest paths were then tried in DFT. The record gives one that runs downhill from the gas if there is one, and otherwise the lowest, preferring those without side reactions. A lower path, or another reaction altogether, may exist. Any barrier between the gas and the path's start wasn't searched for in DFT. Beside those counts, a second search from 24 new starts, with another learned potential, offered DFT one further path.", "zero_point_terms": "They are harmonic, from the vibrations of 10 atoms at and around the reacting bonds, with all the others held. DFT's are from central differences of 0.03 Å, which soften the turning of an X–H, so that a free H₂'s or HF's reads up to about 200i cm⁻¹. "}, "known_errors": ["This sort of step hasn't been checked against measurements. Where 17 saddles from the same search were set against experiments, mostly for small molecules on silicon and metals, r²SCAN+rVV10's energy from the gas was off by 0.38 eV on average (70% of their mean size), and too low in 16. These checks, and any counts of repeated searches, are from calculations in our DFT code, another code. The quickest 26 of 28 steps that were searched afresh in both codes had the same sort of outcome, though in one a search found only a part of the path. Their r²SCAN+rVV10 barriers and other energies differed by a mean 0.018 eV (under 2%), and by at most 0.05 eV but for two reaction energies (0.13 and 0.28 eV), whose searches probably found different products. The other 2 weren't compared.", "In a random 44 steps with a whole barrier, a harder search from another seed moved that by a mean 0.04 eV (3%), and lowered no highest saddle by over 0.05 eV, but in two it found only a barrier 0.3 or 0.5 eV (5 or 48%) higher. Of eight with a partial or stray path, it lowered one by 1.05 eV (75% of those barriers' mean). Of 11 with no barrier, it gave a saddle in one. ", "Energies are electronic ones, extrapolated to no smearing, with no zero-point, thermal or entropy terms and no spin–orbit coupling. They hold for this slab and coverage, and the slab's size wasn't varied for this case.", "A surface that earlier steps prepared may not be in its lowest form. "], "doubts": ["This is the cleaved face, whose threefold Si and twofold N atoms have states in the gap. The crystal's own narrow channels run straight through the slab, to its held back."], "reacting_bonds": {"mechanism_searched": "The molecule's Cl is drawn towards Si, but may end elsewhere. Its H goes to NH.", "site_and_mechanism": "over two atoms that aren't bonded", "bonds_to_form": ["N97–H127"], "bonds_to_break": ["Cl126–H127"], "pairs_that_the_search_drew_together": ["Si90–Cl126"]}, "outcome": "No barrier was found along this path. DFT followed it downhill to the reacted state. It starts 0.78 eV below the reactants apart, with the gas's nearest atom 2.3 Å from one of the surface's. That took a rough scan of the bonds' lengths out of a shallow minimum, which rose by no more than 0.01 eV.", "values": [{"quantity": "barrier from the path's start to its end", "definition": "No saddle was found, in r²SCAN+rVV10. The other methods didn't test that.", "eV": {"r²SCAN+rVV10": 0.0}}, {"quantity": "adsorption energy", "definition": "The energy of the path's start less that of the reactants apart. It's negative where the gas binds, before it reacts. Only places near the reacting sites were searched.", "eV": {"r²SCAN+rVV10": -0.78, "HSE06-D3(BJ)": -0.8, "rev-vdW-DF2": -0.69, "RPBE": -0.15}, "agreement": "The slab's 3 methods with dispersion agree on the sign, and span 0.11 eV, or 14% of r²SCAN+rVV10's value. RPBE, without dispersion, has the same sign as r²SCAN+rVV10.", "zero_point_term_to_add_eV": {"r²SCAN+rVV10": 0.06}}, {"quantity": "reaction energy", "definition": "The energy of the path's end less that of the reactants apart. It's negative where the step releases energy. The product is the minimum in which this path ends, and may not be the lowest.", "eV": {"r²SCAN+rVV10": -2.09, "HSE06-D3(BJ)": -2.15, "rev-vdW-DF2": -1.93, "RPBE": -1.38}, "agreement": "The slab's 3 methods with dispersion agree on the sign, and span 0.22 eV, or 11% of r²SCAN+rVV10's value. RPBE, without dispersion, has the same sign as r²SCAN+rVV10.", "zero_point_term_to_add_eV": {"r²SCAN+rVV10": 0.2}}], "notes": ["A separate search over sites and conformers found no product of this equation alone that lies more than 0.05 eV below this path's."], "states": {"about": "All of these are r²SCAN+rVV10's, unless a key names another method. An atom's number is its place in the cell, and a bonded neighbour is any atom within about 1.3 times the sum of the covalent radii, which at a saddle can be a mere contact. Energies count from the surface before the step, with any arriving gas far away. Stiff vibrations are the harmonic ones above 1300 cm⁻¹, of the atoms around the reacting bonds alone. A slab's gap and edges are those of the whole thin slab at its k-points, surface states and underside included, so they aren't the material's own. Where a molecule has no bound empty level, its LUMO is a state of its box. The dipole is the whole cell's, and is positive where its positive end is on top. Bader's charges are from VASP's smooth valence density, in basins that critic2 found, and in tests lay up to 0.23 e from those of our DFT code (about 6% of Si's, and 10% of H's). ", "in_order": [{"state": "the surface before the step", "is": "a minimum", "stiff_vibrations_per_cm": [3500], "bonded_neighbours_Å": {"Si90": "N102 1.60, N84 1.70, N96 1.74", "N97": "H125 1.02, Si86 1.70, Si70 1.72"}, "bader_charges_e": {"Si90": 2.9, "N97": -2.0}, "gap_eV": {"r²SCAN+rVV10": 2.79, "HSE06-D3(BJ)": 3.69}, "band_edges_from_the_vacuum_eV": {"r²SCAN+rVV10": {"highest_filled": -6.16, "lowest_empty": -3.36}, "HSE06-D3(BJ)": {"highest_filled": -6.71, "lowest_empty": -3.02}}, "dipole_e_Å": -1.11}, {"state": "the arriving gas", "is": "a molecule of HCl", "lengths_Å": {"Cl126–H127": 1.28}, "stiff_vibrations_per_cm": [2979], "bonded_neighbours_Å": {"Cl126": "H127 1.28", "H127": "Cl126 1.28"}, "bader_charges_e": {"Cl126": -0.3, "H127": 0.3}, "homo_lumo_gap_eV": {"r²SCAN+rVV10": 7.79, "HSE06-D3(BJ)": 8.3}}, {"state": "the path's start", "is": "a minimum", "energy_eV": -0.78, "lengths_Å": {"N97–H127": 2.34, "Cl126–H127": 1.31, "Si90–Cl126": 2.35}, "stiff_vibrations_per_cm": [2576, 3482], "bonded_neighbours_Å": {"Si90": "N102 1.61, N84 1.73, N96 1.77, Cl126 2.35", "N97": "H125 1.02, Si86 1.70, Si70 1.72", "Cl126": "H127 1.31, Si90 2.35", "H127": "Cl126 1.31"}, "bader_charges_e": {"Si90": 2.97, "N97": -1.98, "Cl126": -0.38, "H127": 0.41, "sum over the atoms from the gas": 0.02}, "gap_eV": {"r²SCAN+rVV10": 2.83, "HSE06-D3(BJ)": 3.74}, "dipole_e_Å": -0.81}, {"state": "the path's end", "is": "a minimum", "energy_eV": -2.09, "lengths_Å": {"N97–H127": 1.04, "Cl126–H127": 2.07, "Si90–Cl126": 2.09}, "stiff_vibrations_per_cm": [1550, 3091, 3392], "bonded_neighbours_Å": {"Si90": "N102 1.62, N96 1.79, N84 1.79, Cl126 2.09", "N97": "H125 1.02, H127 1.04, Si86 1.83, Si70 1.85", "Cl126": "Si90 2.09", "H127": "N97 1.04"}, "bader_charges_e": {"Si90": 3.02, "N97": -1.76, "Cl126": -0.75, "H127": 0.51, "sum over the atoms from the gas": -0.24}, "gap_eV": {"r²SCAN+rVV10": 2.6, "HSE06-D3(BJ)": 3.49}, "dipole_e_Å": -1.15}]}, "structures": {"about": "Positions in Å of the reacting groups and the atoms that hold them, with the vacuum along +z. The minima and saddles are r²SCAN+rVV10's. The slab is periodic in its plane, so two bonded atoms may be printed a cell apart.", "the path's start": "Si70 -1.20 10.03 11.55; N84 -2.22 8.62 11.57; Si86 1.48 9.82 13.06; Si90 -2.64 7.61 12.91; N96 -4.38 7.59 13.24; N97 -0.20 10.07 12.95; N102 -1.89 6.20 13.02; H125 -0.61 10.68 13.66; Cl126 -2.05 8.65 14.94; H127 -0.76 8.60 14.69", "the path's end": "Si70 -1.24 10.02 11.51; N84 -2.19 8.61 11.61; Si86 1.65 9.82 13.07; Si90 -2.61 7.65 13.07; N96 -4.40 7.59 13.22; N97 -0.17 10.06 13.02; N102 -1.92 6.19 13.02; H125 -0.47 10.89 13.54; Cl126 -2.12 8.67 14.82; H127 -0.55 9.31 13.64"}, "run_times": ["search for the lowest product with the learned potential PET-MAD and D3(BJ), 2 runs (125 to 127 atoms): 364 to 498 s each on 16 vCPUs (AMD EPYC).", "r²SCAN+rVV10 relaxation in VASP, with the learned potential PET-MAD choosing the steps, 2 runs (123 to 125 atoms): 461 to 1,752 s each on 16 vCPUs (AMD EPYC).", "r²SCAN+rVV10 single point in VASP, after a rough start in RPBE, 10 runs (123 to 127 atoms): 221 to 359 s each on 32 vCPUs (AMD EPYC, Intel Xeon).", "r²SCAN+rVV10 relaxation of a molecule in VASP, with the learned potential PET-MAD choosing the steps (2 atoms): 57 s on 8 vCPUs (AMD EPYC).", "r²SCAN+rVV10 single point of a molecule in VASP, after a rough start in RPBE (2 atoms): 91 s on 8 vCPUs (AMD EPYC).", "relaxations with the learned potential PET-MAD and D3(BJ) (125 atoms): 222 s on 8 vCPUs (AMD EPYC).", "search for the step's paths with the learned potential PET-MAD and D3(BJ) (127 atoms): 1,778 s on 16 vCPUs (AMD EPYC).", "starts for a second search with the learned potential PET-MAD and D3(BJ) (127 atoms): 359 s on 8 vCPUs (AMD EPYC).", "searches for saddles and their ends with a learned potential, and not DFT (127 atoms): 33 s on one shared H100.", "single points on a second search's paths with the learned potential PET-MAD and D3(BJ) (127 atoms): 89 s on 4 vCPUs (AMD EPYC).", "r²SCAN+rVV10 relaxation in VASP, with the learned potential PET-MAD choosing the steps, 6 runs (125 to 127 atoms): 304 to 589 s each on 32 vCPUs (AMD EPYC, Intel Xeon).", "r²SCAN+rVV10 search for saddles and their ends in VASP, with the learned potential PET-MAD choosing the steps (127 atoms): 11,443 s on 32 vCPUs (AMD EPYC).", "rev-vdW-DF2 single point of a molecule in VASP, after a rough start in RPBE (2 atoms): 48 s on 8 vCPUs (AMD EPYC).", "RPBE single point of a molecule in VASP, after a rough start in RPBE (2 atoms): 26 s on 8 vCPUs (AMD EPYC).", "HSE06-D3(BJ) single point of a molecule in VASP, after a rough start in RPBE (2 atoms): 37 s on 8 vCPUs (AMD EPYC).", "rev-vdW-DF2 single point in VASP, after a rough start in RPBE, 3 runs (125 to 127 atoms): 189 to 213 s each on 16 vCPUs (Intel Xeon).", "RPBE single point in VASP, after a rough start in RPBE, 3 runs (125 to 127 atoms): 133 to 198 s each on 16 vCPUs (AMD EPYC, Intel Xeon).", "HSE06-D3(BJ) single point in VASP, after a rough start in RPBE, 3 runs (125 to 127 atoms): 394 to 470 s each on 32 vCPUs (AMD EPYC, Intel Xeon).", "r²SCAN+rVV10 force constants by finite differences in VASP, 3 runs (125 to 127 atoms): 4,431 to 5,872 s each on 32 vCPUs (AMD EPYC).", "r²SCAN+rVV10 force constants by finite differences in VASP (2 atoms): 359 s on 8 vCPUs (AMD EPYC)."]}